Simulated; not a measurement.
{"material": "amorphous Fe₄₂Co₃₄B₂₄", "nominal_atomic_percent": {"B": 24.0, "Co": 34.0, "Fe": 42.0}, "how_its_cells_were_made": "The learned potential PET-OMat-S 1.0 cooled 4 melts of about 100 atoms (starting temperature 2700 to 2800 K) at 74 to 76 K/ps, with its pressure corrected to DFT's, to 45% of their starting temperature, and then to 300 K in a few ps. VASP, in r²SCAN at one k-point, with collinear spin from a ferromagnetic start, then relaxed each glass's atoms and volume at 0 K. So fast a quench leaves more disorder than a real glass has, and the composition may really crystallise or unmix.", "cell": "Number 1 of 4. One cell's values scatter about the glass's.", "atoms_in_the_cell": {"B": 24, "Co": 34, "Fe": 42}, "structure": {"method": "A learned potential's quench, relaxed in r²SCAN by VASP.", "cubic_cell_side_angstrom": 9.977, "positions_angstrom": {"B": [[1.82, 5.3, 0.77], [3.63, 0.31, 7.17], [4.47, 6.55, 7.13], [9.11, 4.64, 9.15], [2.09, 3.41, 7.22], [1.08, 5.82, 4.36], [8.62, 0.13, 9.31], [5.76, 8.05, 9.91], [8.3, 4.29, 2.97], [0.81, 9.55, 1.39], [9.3, 3.45, 4.08], [3.59, 5.69, 0.82], [1.47, 6.31, 6.04], [7.35, 5.92, 6.86], [5.66, 1.5, 4.31], [4.3, 5.53, 4.27], [3.6, 8.85, 4.36], [5.52, 2.76, 2.99], [4.84, 9.62, 0.6], [2.87, 3.01, 5.44], [7.83, 7.21, 2.1], [6.43, 8.84, 6.28], [6.79, 7.34, 3.58], [3.88, 2.77, 9.52]], "Co": [[6.32, 8.66, 1.85], [8.26, 2.83, 9.71], [4.02, 0.88, 5.27], [0.17, 2.95, 7.96], [4.23, 0.91, 9.03], [8.17, 4.05, 7.45], [5.6, 4.76, 7.25], [0.16, 6.15, 0.08], [4.95, 3.65, 4.85], [6.53, 5.31, 3.36], [6.74, 0.95, 2.52], [2.8, 3.58, 1.22], [2.94, 6.96, 4.86], [2.21, 8.51, 2.65], [9.08, 2.27, 5.77], [6.61, 0.14, 9.63], [2.13, 2.07, 8.93], [8.31, 5.38, 1.28], [0.12, 8.66, 9.52], [0.24, 1.14, 0.09], [7.41, 0.5, 5.3], [4.6, 6.35, 9.15], [2.66, 7.07, 7.5], [6.42, 2.53, 6.29], [4.45, 8.48, 6.26], [5.75, 0.42, 7.26], [0.56, 7.8, 4.43], [4.73, 7.24, 3.27], [0.37, 7.92, 7.11], [2.71, 9.78, 0.57], [3.23, 4.93, 6.37], [4.54, 4.55, 2.47], [1.72, 1.56, 6.3], [4.07, 7.79, 1.12]], "Fe": [[9.38, 1.0, 3.61], [8.11, 9.02, 7.66], [0.61, 3.66, 0.26], [4.19, 9.95, 2.67], [8.74, 6.63, 8.21], [4.84, 1.85, 1.18], [2.16, 9.09, 6.02], [1.17, 2.62, 3.86], [9.96, 7.69, 1.93], [5.97, 6.26, 1.24], [0.9, 5.3, 7.89], [9.66, 9.69, 5.57], [5.76, 6.49, 5.45], [2.07, 9.51, 8.36], [0.51, 4.72, 2.54], [6.32, 7.47, 7.82], [4.24, 8.63, 8.65], [3.54, 2.27, 3.35], [9.17, 2.6, 1.94], [5.0, 4.27, 0.13], [1.83, 0.27, 4.02], [0.11, 0.54, 7.75], [2.62, 4.46, 4.03], [2.95, 4.61, 8.87], [5.8, 9.14, 4.32], [0.79, 4.04, 5.71], [2.18, 7.24, 9.83], [2.47, 6.23, 2.52], [7.87, 7.86, 0.09], [7.92, 7.67, 5.59], [1.76, 1.54, 1.81], [9.42, 5.92, 5.95], [8.61, 9.93, 1.37], [7.37, 2.68, 3.94], [6.06, 2.65, 8.8], [7.54, 4.56, 5.3], [7.0, 5.23, 9.17], [6.8, 3.51, 1.48], [8.87, 6.22, 3.67], [8.28, 8.83, 3.48], [4.05, 2.59, 7.22], [7.94, 1.5, 7.75]]}}, "density": {"method": "The volume that VASP's r²SCAN gave after the learned potential's quench.", "known_error": "Against 31 measured amorphous metals it was 3% high on average, and its root-mean-square error in a change was 9%.", "g_per_cm3": 7.7}}